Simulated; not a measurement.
{"formula": "PbGa2Br8", "space_group": "C2/m", "property": "band gap", "method": {"name": "HSE06, without phonons or spin–orbit coupling, but for the values that name the coupling", "program": "dft", "known_error": "In our tests on ten halides of Tl or Pb, HSE06 without spin–orbit coupling missed the measured gap by 0.3 eV on average, either way."}, "notes": ["HSE06's band edges were sought on its k-mesh, at points where the ground state's bands lie at or near their edges, and where its own levels pointed to a narrower gap. So a place that symmetry doesn't fix is usually taken from those bands, and is only rough.", "The change that spin–orbit coupling makes to the gap is from HSE06 made self-consistent with it.", "In our tests on five halides of Tl or Pb, HSE06's gap with the coupling was 0.4 to 1.0 eV narrower than the measured one.", "Coordinates of k are in the reciprocal axes of the conventional cell."], "caution": "The crystal's structure or ground state is in some doubt; see the notes after the results.", "structure": {"cell": {"a": 14.122, "b": 8.022, "c": 6.66, "beta": 96.64}, "sites": [["Pb", "2a", 0, 0, 0], ["Ga", "4i", 0.1854, 0, 0.6333], ["Br", "4i", 0.1849, 0, 0.2791], ["Br", "4i", 0.3413, 0, 0.7748], ["Br", "8j", 0.0983, 0.2331, 0.73]], "relaxed_in": "r²SCAN+rVV10", "starting_structure": "a calculated one from the Open Quantum Materials Database"}, "values": {"band_gap_eV": 4.14, "gap_type": "indirect", "valence_top_at": "near k = (0.73, 0.07, −0.18)", "conduction_bottom_at": "near k = (0, 0, 0.22)", "least_direct_gap_eV": 4.35, "least_direct_gap_at": "near k = (0.03, 0, 0.14)", "band_gap_with_spin_orbit_eV": 3.68, "least_direct_gap_with_spin_orbit_eV": 3.91}, "ground_state": {"method": "r²SCAN+rVV10", "program": "dft", "energy_above_hull_meV_per_atom": 21, "band_gap_eV": 3.48, "band_gap_with_spin_orbit_eV": 3.12, "magnetic_order": "none"}, "notes_on_the_results": {"notes": ["The remaining notes are on the crystal's structure and ground state.", "The crystal's relaxation moved far from the starting structure.", "The crystal lies 21 meV per atom above another structure of this formula, one from Alexandria in space group C2/c."]}, "run_times": {"this_property": ["HSE06 single point with band energies, 2 runs (11 atoms): 16 s (12 k-points, bands at 5 k-points) and 18 s (18 k-points, bands at 7 k-points) on 16 vCPUs (Intel Xeon).", "HSE06+SOC single point with band energies (11 atoms, 12 k-points, bands at 5 k-points): 70 s on 16 vCPUs (Intel Xeon).", "Together these used 28 vCPU-minutes."]}}